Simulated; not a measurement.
{"material": "amorphous Hf₀.₉Lu₀.₁O₁.₉₅ on Si", "family": "amorphous insulators on silicon, germanium and other cubic channels", "design": {"channel": "Si", "host": "Hf", "guest": "Lu", "share": 0.1, "nitrogen": 0}, "what": "one cell of amorphous Hf₀.₉Lu₀.₁O₁.₉₅", "formula": "Hf32Lu4O70", "method": "Quenched from the melt with the learned potential PET-MAD, which also gave the vibrations, and relaxed with its cell in r²SCAN (our DFT code). The gap with vibrations is from one snapshot, so its difference from the gap at rest is noisy. A gap is at Γ. It passes over one filled level for every 20 anions, and up to as many empty ones that are spread over fewer than ten atoms. The optical permittivity is from r²SCAN in VASP.", "check_against_measurements": {"summary": "This method failed its check, against internal photoemission from one group on 12 channels and photoemission from seven groups on silicon. Between channels, a change in the insulator's conduction edge over the channel's valence edge was 0.68 eV off (root mean square), where 0.5 was allowed and predicting no change gives 0.70. A change of insulator was 0.69 eV off for electrons, against 0.64, and 0.87 for holes, against 0.92. Without silica, both were about twice as far off as predicting no change. Against internal photoemission, the conduction edges of insulators other than silica lay 0.5 eV too low on silicon, on average, and 0.5 eV too high on germanium. Barriers for holes were 0.7 eV too high on average, and Al₂O₃'s and HfO₂'s on silicon 0.9 to 2.3 eV too high. Nine of the alloy channels weren't compared, SiGe among them. The channel's gap, which the barrier for electrons subtracts, is unchecked, as are the density, the permittivity and the bonds.", "properties": {}}, "caveats": ["By our own rule, a cell is partly crystallised if its cations' strongest Bragg peak is over half a perfect crystal's. Glassy ones have 0.15 to 0.4 of it, and some lie between.", "The hybrid's gaps of these glasses can miss those of real films by about 2 eV either way. Silica's is 9.9 eV against a measured 8.9 (Afanas'ev and Stesmans, 2000)."], "quench_ps": 13.8, "partly_crystallised": false, "density_g_cm3": 9.093, "optical_permittivity_zz": 4.086, "gap_ev": {"r2scan": 4.595, "hse06": 5.675, "dielectric_dependent_pbe0": 6.38, "dielectric_dependent_pbe0_with_vibrations": 6.249}, "cations": {"Hf": {"anions_around": 6.438, "median_bond_angstrom": 2.097}, "Lu": {"anions_around": 6.25, "median_bond_angstrom": 2.235}}, "largest_force_left_ev_angstrom": 0.018, "structure_from_learned_potential": {"lattice_angstrom": [[11.118, 0.0, 0.0], [0.0, 11.118, 0.0], [0.0, 0.0, 11.118]], "sites_fractional": [["O", 0.4746, 0.9339, 0.216], ["Hf", 0.6844, 0.747, 0.5445], ["Hf", 0.0754, 0.0799, 0.2045], ["Lu", 0.1962, 0.4864, 0.5472], ["Hf", 0.419, 0.7694, 0.7858], ["Hf", 0.3711, 0.6042, 0.0741], ["O", 0.5825, 0.0435, 0.7083], ["O", 0.3957, 0.6212, 0.6986], ["O", 0.9081, 0.0437, 0.1081], ["O", 0.3495, 0.9156, 0.7025], ["O", 0.1117, 0.4506, 0.3785], ["O", 0.7398, 0.7243, 0.3658], ["O", 0.04, 0.1332, 0.4254], ["Hf", 0.1773, 0.8482, 0.0096], ["O", 0.1247, 0.5047, 0.7253], ["Hf", 0.7353, 0.0717, 0.1524], ["Hf", 0.6448, 0.6015, 0.0034], ["Hf", 0.1185, 0.5632, 0.2329], ["Hf", 0.946, 0.0755, 0.921], ["Hf", 0.6937, 0.1597, 0.6072], ["O", 0.542, 0.9228, 0.8906], ["O", 0.7964, 0.6518, 0.1006], ["O", 0.5131, 0.4921, 0.0776], ["O", 0.9572, 0.4916, 0.1676], ["O", 0.1361, 0.0288, 0.6104], ["Hf", 0.8192, 0.5783, 0.2684], ["Hf", 0.6241, 0.854, 0.2938], ["O", 0.579, 0.1233, 0.0645], ["O", 0.1341, 0.9824, 0.8886], ["Lu", 0.9491, 0.6146, 0.6909], ["O", 0.5665, 0.7042, 0.1467], ["O", 0.6468, 0.5051, 0.2947], ["O", 0.5955, 0.5954, 0.5281], ["O", 0.4536, 0.7364, 0.3504], ["O", 0.5986, 0.8908, 0.4736], ["Hf", 0.4329, 0.2819, 0.5296], ["O", 0.7238, 0.431, 0.0261], ["Hf", 0.8896, 0.7587, 0.9804], ["Hf", 0.0087, 0.3351, 0.0786], ["O", 0.0816, 0.6594, 0.5512], ["O", 0.3411, 0.7896, 0.0976], ["O", 0.9741, 0.6689, 0.3124], ["O", 0.8792, 0.4404, 0.7497], ["Hf", 0.2216, 0.0934, 0.4567], ["Hf", 0.0324, 0.324, 0.7665], ["O", 0.0818, 0.1657, 0.0404], ["O", 0.7195, 0.7481, 0.9037], ["O", 0.4842, 0.6949, 0.9418], ["O", 0.2703, 0.2802, 0.4485], ["Hf", 0.1624, 0.5737, 0.8875], ["O", 0.55, 0.3019, 0.9212], ["O", 0.9836, 0.247, 0.2407], ["O", 0.6089, 0.351, 0.5614], ["O", 0.413, 0.3542, 0.7007], ["O", 0.3872, 0.1198, 0.8633], ["O", 0.1681, 0.3945, 0.1531], ["O", 0.2259, 0.1587, 0.271], ["Hf", 0.304, 0.3227, 0.2532], ["O", 0.3374, 0.5256, 0.2443], ["Hf", 0.5682, 0.3165, 0.1031], ["Hf", 0.4721, 0.9768, 0.5752], ["O", 0.08, 0.414, 0.928], ["O", 0.3864, 0.2858, 0.0992], ["O", 0.9917, 0.6585, 0.8734], ["Hf", 0.3108, 0.865, 0.2796], ["O", 0.8502, 0.435, 0.3882], ["O", 0.2026, 0.7168, 0.3153], ["O", 0.707, 0.2504, 0.2072], ["O", 0.3217, 0.5017, 0.931], ["O", 0.3539, 0.9649, 0.4317], ["O", 0.7922, 0.0071, 0.6456], ["Hf", 0.9839, 0.315, 0.4149], ["Hf", 0.5214, 0.4985, 0.6686], ["Hf", 0.9567, 0.0537, 0.5723], ["O", 0.1766, 0.6316, 0.0688], ["O", 0.6871, 0.896, 0.1152], ["O", 0.2123, 0.9644, 0.1405], ["O", 0.8958, 0.2675, 0.9327], ["O", 0.3924, 0.4808, 0.5004], ["O", 0.3483, 0.1266, 0.6014], ["O", 0.0548, 0.3399, 0.5829], ["O", 0.8092, 0.7426, 0.6681], ["O", 0.6907, 0.2341, 0.7667], ["O", 0.8988, 0.9003, 0.8641], ["Hf", 0.7197, 0.9007, 0.7925], ["Hf", 0.0583, 0.7824, 0.4213], ["Hf", 0.242, 0.0652, 0.7631], ["Lu", 0.3482, 0.3106, 0.8957], ["O", 0.1947, 0.2402, 0.7917], ["O", 0.7486, 0.0517, 0.9068], ["O", 0.5516, 0.138, 0.4953], ["O", 0.6345, 0.5166, 0.8132], ["O", 0.0191, 0.8233, 0.0804], ["O", 0.7181, 0.0083, 0.3121], ["Hf", 0.4837, 0.5622, 0.3621], ["Hf", 0.5711, 0.121, 0.8807], ["O", 0.4818, 0.3331, 0.3283], ["O", 0.2488, 0.7448, 0.8678], ["Hf", 0.7483, 0.3743, 0.8575], ["O", 0.9452, 0.8936, 0.4985], ["Hf", 0.5188, 0.8561, 0.0552], ["Lu", 0.6845, 0.3324, 0.3779], ["O", 0.1429, 0.9409, 0.3524], ["O", 0.9713, 0.145, 0.7467], ["O", 0.8341, 0.2105, 0.5012], ["O", 0.5738, 0.8088, 0.6839]]}, "structure_after_r2scan": {"lattice_angstrom": [[11.141, -0.052, 0.008], [-0.052, 10.995, 0.095], [0.008, 0.095, 11.229]], "sites_fractional": [["O", 0.4761, 0.9352, 0.2166], ["Hf", 0.6873, 0.75, 0.5452], ["Hf", 0.0777, 0.0775, 0.1996], ["Lu", 0.1925, 0.4871, 0.5449], ["Hf", 0.4251, 0.7728, 0.7895], ["Hf", 0.3731, 0.6025, 0.0765], ["O", 0.5775, 0.0488, 0.7054], ["O", 0.402, 0.6229, 0.7059], ["O", 0.9071, 0.0455, 0.1049], ["O", 0.3507, 0.9141, 0.6999], ["O", 0.1098, 0.4514, 0.3761], ["O", 0.7405, 0.7236, 0.3679], ["O", 0.0381, 0.1343, 0.4324], ["Hf", 0.1797, 0.8461, 0.0119], ["O", 0.1297, 0.5076, 0.7252], ["Hf", 0.7367, 0.072, 0.1531], ["Hf", 0.6454, 0.6002, 0.004], ["Hf", 0.1165, 0.565, 0.2305], ["Hf", 0.9459, 0.0744, 0.9198], ["Hf", 0.6919, 0.1646, 0.609], ["O", 0.5418, 0.9206, 0.889], ["O", 0.7958, 0.6495, 0.1], ["O", 0.5143, 0.4898, 0.0797], ["O", 0.9571, 0.4919, 0.1644], ["O", 0.1337, 0.0251, 0.6119], ["Hf", 0.8173, 0.578, 0.2683], ["Hf", 0.6242, 0.8518, 0.2938], ["O", 0.5822, 0.1193, 0.0588], ["O", 0.1346, 0.9804, 0.8883], ["Lu", 0.9542, 0.6193, 0.6926], ["O", 0.566, 0.7037, 0.148], ["O", 0.6445, 0.5067, 0.2986], ["O", 0.5938, 0.5994, 0.5305], ["O", 0.4497, 0.7359, 0.3492], ["O", 0.5946, 0.8891, 0.4709], ["Hf", 0.4293, 0.2841, 0.5318], ["O", 0.7235, 0.4274, 0.0235], ["Hf", 0.8925, 0.7569, 0.9793], ["Hf", 0.0112, 0.3359, 0.0784], ["O", 0.0808, 0.6589, 0.5467], ["O", 0.3434, 0.7894, 0.0998], ["O", 0.9714, 0.6703, 0.3093], ["O", 0.883, 0.4445, 0.751], ["Hf", 0.218, 0.0925, 0.4571], ["Hf", 0.0347, 0.3247, 0.7656], ["O", 0.0854, 0.1659, 0.0391], ["O", 0.7216, 0.7469, 0.9049], ["O", 0.4862, 0.6946, 0.946], ["O", 0.2666, 0.2808, 0.4489], ["Hf", 0.1685, 0.5748, 0.8859], ["O", 0.544, 0.3012, 0.9185], ["O", 0.9855, 0.2445, 0.2401], ["O", 0.6077, 0.3526, 0.5642], ["O", 0.412, 0.3534, 0.7034], ["O", 0.385, 0.1155, 0.8632], ["O", 0.169, 0.3961, 0.1536], ["O", 0.2226, 0.1588, 0.273], ["Hf", 0.3036, 0.324, 0.2555], ["O", 0.3378, 0.5258, 0.2464], ["Hf", 0.5665, 0.3121, 0.0968], ["Hf", 0.4722, 0.9777, 0.5713], ["O", 0.0872, 0.4112, 0.9265], ["O", 0.3865, 0.2825, 0.1052], ["O", 0.997, 0.6598, 0.8747], ["Hf", 0.3126, 0.8652, 0.2801], ["O", 0.8477, 0.4309, 0.3814], ["O", 0.1997, 0.7171, 0.3136], ["O", 0.6995, 0.2489, 0.2086], ["O", 0.3237, 0.4999, 0.9351], ["O", 0.3512, 0.9645, 0.4313], ["O", 0.7882, 0.0067, 0.6454], ["Hf", 0.9824, 0.3139, 0.4132], ["Hf", 0.5229, 0.4987, 0.6718], ["Hf", 0.9542, 0.0517, 0.5747], ["O", 0.1771, 0.6341, 0.0664], ["O", 0.6869, 0.8961, 0.1164], ["O", 0.2153, 0.9642, 0.1391], ["O", 0.8986, 0.269, 0.9315], ["O", 0.3894, 0.4835, 0.5065], ["O", 0.3467, 0.1255, 0.5989], ["O", 0.05, 0.3447, 0.5824], ["O", 0.8102, 0.7408, 0.6699], ["O", 0.6923, 0.2374, 0.7676], ["O", 0.9005, 0.8996, 0.8624], ["Hf", 0.7211, 0.8999, 0.7921], ["Hf", 0.0552, 0.7828, 0.4177], ["Hf", 0.242, 0.0605, 0.7605], ["Lu", 0.3438, 0.3073, 0.8951], ["O", 0.1946, 0.2377, 0.7863], ["O", 0.7487, 0.0504, 0.9013], ["O", 0.5528, 0.1422, 0.4935], ["O", 0.6368, 0.5169, 0.8129], ["O", 0.0186, 0.8258, 0.0795], ["O", 0.7235, 0.005, 0.3109], ["Hf", 0.4827, 0.5609, 0.3667], ["Hf", 0.5698, 0.1202, 0.8769], ["O", 0.476, 0.3387, 0.3401], ["O", 0.2549, 0.7481, 0.8702], ["Hf", 0.7524, 0.3762, 0.8565], ["O", 0.944, 0.8912, 0.4996], ["Hf", 0.5197, 0.8576, 0.0569], ["Lu", 0.6786, 0.3285, 0.3784], ["O", 0.1399, 0.9424, 0.3497], ["O", 0.9694, 0.1456, 0.7463], ["O", 0.8323, 0.2111, 0.5017], ["O", 0.5785, 0.812, 0.684]]}, "run_times": ["r²SCAN and HSE06 on the channel's crystal in our DFT code (8 atoms): 26 s on 16 vCPUs (Intel Xeon).", "melt, quench and vibrations of the glass with PET-MAD, 6 runs (106 atoms): 2,102 to 2,278 s each on 4 vCPUs (AMD EPYC).", "r²SCAN relaxation of the glass in our DFT code, 6 runs (106 atoms): 373 to 878 s each on 16 vCPUs (AMD EPYC, Intel Xeon).", "levels of the glass in our DFT code, once with HSE06 and twice with dielectric-dependent PBE0, 6 runs (106 atoms): 499 to 894 s each on 16 vCPUs (AMD EPYC, Intel Xeon).", "melt and quench of the insulator on the channel with PET-MAD, 10 runs (216 atoms): 891 to 3,690 s each on 16 vCPUs (AMD EPYC).", "r²SCAN relaxation of the stack in our DFT code, 10 runs (216 atoms): 220 to 406 s each on 16 vCPUs (Intel Xeon)."]}